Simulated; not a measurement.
{"formula": "Fe2Pt2O7", "space_group": "Fd-3m", "property": "phonon spectrum", "method": {"name": "harmonic phonons by finite displacements in r²SCAN+U", "program": "The DFT code for the forces and phonopy 4.13 for the interpolation, with our own scripts for the force constants and sums", "known_error": "In our tests of r²SCAN on magnetic insulators, mostly with a U, the highest optical frequency at Γ, without any longitudinal shift, was typically 1% from the measured one and at worst 35% (17 crystals), and the entropy, which lacks the spins' part, up to 22% too low (4)."}, "notes": ["The force constants are from frozen waves at 4 distinct wavevectors, on a superlattice that is at least 13 Å across.", "Its magnetic state has less symmetry than its space group, as has any distortion that comes with it, which can split modes, and where it makes two kinds of one named point, the softer is listed.", "The LO–TO splitting is from Born charges and ε∞ found by perturbation theory with PBEsol+U, on the crystal as relaxed in PBEsol+U, with a U of 3.5 eV on Fe, so the longitudinal modes and the highest frequency are less sure than the rest.", "The sums over the modes are given whether or not the crystal survives to each temperature, and leave out anharmonicity, thermal expansion and the spins' part.", "An instability between the calculated wavevectors could be missed, as could a weak one to a uniform strain.", "The Debye temperature is that of a Debye spectrum with the same mean frequency, and can lie far from the usual one, which rests on the sound waves.", "The dispersion's lines are in the reciprocal axes of the conventional cell, and run from Γ up to the wave that doubles the primitive cell. A point with * is interpolated, which is least sure for the lowest branches, and can make a real mode imaginary. At ζ = 0 the longitudinal modes have their shift for that direction. The moments make some equivalent directions unlike. Each line is only one of those, and its indices don't say which.", "The values leave out spin–orbit coupling.", "The remaining notes are on the crystal's structure and ground state.", "In our tests on oxides, the gap in r²SCAN with a U missed measured ones by 0.5 eV on average, and was about as often too wide as too narrow.", "r²SCAN+U can choose the wrong magnetic order, or give one to a crystal that really has none."], "values": {"has_imaginary_modes": false, "highest_frequency_cm-1": 790, "optical_frequencies_at_gamma_cm-1": [99, 99, 103, 130, 130, 138, 139, 142, 159, 162, 162, 191, 191, 191, 223, 223, 223, 234, 235, 240, 240, 243, 253, 311, 311, 321, 327, 356, 356, 364, 364, 366, 373, 373, 375, 376, 462, 462, 462, 476, 479, 503, 513, 540, 540, 543, 577, 579, 579, 580, 585, 697, 698, 698, 715, 717, 717, 742, 745, 745, 774, 777, 777], "frequencies_at_zone_boundary_cm-1": {"X": [66, 66, 98, 98, 111, 111, 137, 137, 145, 145, 154, 154, 164, 164, 182, 182, 194, 194, 208, 208, 227, 227, 231, 231, 258, 258, 321, 321, 342, 342, 360, 360, 365, 365, 376, 376, 378, 378, 384, 384, 458, 458, 490, 490, 511, 511, 519, 519, 521, 521, 563, 563, 604, 604, 694, 694, 735, 735, 737, 737, 750, 750, 751, 751, 789, 789], "L": [98, 103, 104, 104, 105, 129, 130, 136, 138, 144, 150, 152, 159, 159, 159, 189, 197, 202, 203, 208, 218, 218, 237, 240, 247, 283, 315, 325, 327, 334, 334, 360, 366, 371, 371, 372, 375, 376, 419, 423, 446, 447, 496, 499, 509, 526, 526, 526, 528, 530, 534, 589, 595, 598, 692, 693, 717, 727, 738, 738, 743, 746, 746, 780, 781, 782]}, "dispersion_cm-1": {"(ζ, 0, 0)": {"ζ = 0": [0, 0, 0, 99, 99, 103, 130, 130, 138, 139, 159, 162, 162, 178, 191, 191, 191, 223, 223, 225, 234, 235, 240, 240, 243, 253, 311, 311, 321, 334, 356, 356, 364, 364, 366, 373, 373, 375, 415, 462, 462, 462, 476, 479, 503, 513, 540, 540, 543, 577, 579, 579, 580, 592, 698, 698, 715, 717, 717, 718, 742, 745, 745, 774, 777, 777], "ζ = 1/2*": [49, 49, 106, 106, 112, 122, 134, 134, 135, 142, 142, 145, 161, 161, 181, 187, 197, 208, 208, 220, 221, 230, 239, 239, 247, 286, 302, 314, 314, 337, 358, 358, 359, 370, 370, 376, 376, 382, 393, 430, 460, 460, 486, 491, 508, 512, 513, 534, 534, 558, 569, 569, 593, 601, 694, 694, 723, 727, 727, 728, 742, 748, 748, 770, 783, 783], "ζ = 1": [66, 66, 98, 98, 111, 111, 137, 137, 145, 145, 154, 154, 164, 164, 182, 182, 194, 194, 208, 208, 227, 227, 231, 231, 258, 258, 321, 321, 342, 342, 360, 360, 365, 365, 376, 376, 378, 378, 384, 384, 458, 458, 490, 490, 511, 511, 519, 519, 521, 521, 563, 563, 604, 604, 694, 694, 735, 735, 737, 737, 750, 750, 751, 751, 789, 789]}, "(ζ, ζ, 0)": {"ζ = 0": [0, 0, 0, 99, 99, 103, 130, 136, 138, 139, 159, 161, 162, 177, 191, 191, 191, 223, 223, 225, 234, 235, 240, 240, 243, 253, 311, 317, 321, 333, 356, 356, 364, 366, 368, 373, 373, 375, 407, 462, 462, 462, 476, 479, 503, 513, 540, 540, 543, 577, 579, 580, 581, 590, 698, 698, 715, 717, 717, 719, 742, 745, 745, 774, 777, 777], "ζ = 1/2*": [70, 92, 102, 109, 122, 127, 129, 132, 138, 139, 147, 150, 152, 161, 161, 197, 198, 199, 214, 215, 218, 219, 234, 244, 256, 287, 315, 318, 319, 332, 342, 357, 369, 370, 371, 372, 376, 386, 396, 416, 448, 460, 497, 503, 503, 510, 512, 517, 538, 542, 552, 590, 592, 595, 692, 694, 721, 730, 734, 737, 744, 747, 747, 773, 780, 787], "ζ = 1": [67, 67, 97, 97, 114, 114, 135, 135, 149, 149, 153, 153, 164, 164, 181, 181, 193, 193, 207, 207, 229, 229, 231, 231, 260, 260, 331, 331, 339, 339, 364, 364, 365, 365, 369, 369, 377, 377, 381, 381, 458, 458, 490, 490, 506, 506, 521, 521, 524, 524, 565, 565, 602, 602, 692, 692, 732, 732, 738, 738, 748, 748, 754, 754, 790, 790]}, "(ζ, ζ, ζ)": {"ζ = 0": [0, 0, 0, 99, 100, 103, 130, 138, 138, 139, 159, 160, 162, 176, 191, 191, 191, 223, 223, 225, 234, 235, 240, 240, 243, 253, 311, 319, 321, 332, 356, 356, 364, 366, 370, 373, 373, 375, 404, 462, 462, 462, 476, 479, 503, 513, 540, 540, 543, 577, 579, 580, 582, 589, 697, 698, 715, 717, 717, 719, 742, 745, 745, 774, 777, 777], "ζ = 1/4*": [55, 56, 91, 98, 112, 112, 131, 136, 141, 143, 157, 159, 168, 168, 169, 178, 189, 212, 213, 217, 227, 228, 238, 240, 247, 289, 306, 314, 316, 328, 355, 361, 365, 366, 368, 372, 372, 376, 411, 447, 453, 453, 490, 492, 510, 513, 523, 525, 536, 561, 564, 588, 588, 592, 693, 695, 716, 723, 727, 728, 743, 746, 747, 777, 779, 779], "ζ = 1/2": [98, 103, 104, 104, 105, 129, 130, 136, 138, 144, 150, 152, 159, 159, 159, 189, 197, 202, 203, 208, 218, 218, 237, 240, 247, 283, 315, 325, 327, 334, 334, 360, 366, 371, 371, 372, 375, 376, 419, 423, 446, 447, 496, 499, 509, 526, 526, 526, 528, 530, 534, 589, 595, 598, 692, 693, 717, 727, 738, 738, 743, 746, 746, 780, 781, 782]}}, "density_of_states": {"bin_width_cm-1": 40, "percent_of_modes": [0, 2, 7, 11, 6, 9, 4, 3, 6, 11, 1, 3, 8, 5, 5, 1, 0, 4, 10, 4]}, "mean_frequency_cm-1": 389, "mean_frequency_by_element_cm-1": {"Fe": 177, "Pt": 215, "O": 500}, "debye_temperature_of_the_mean_frequency_K": 747, "widest_gap_cm-1": 86, "branch_groups": [{"branches": 42, "range_cm-1": [0, 462], "kinetic_energy_percent": {"O": 45, "Fe": 28, "Pt": 26}}, {"branches": 12, "range_cm-1": [476, 606], "kinetic_energy_percent": {"O": 94}}, {"branches": 2, "range_cm-1": [692, 698], "kinetic_energy_percent": {"O": 95}}, {"branches": 10, "range_cm-1": [715, 790], "kinetic_energy_percent": {"O": 98}}], "zero_point_energy_meV_per_atom": 72.4, "vibrational_free_energy_meV_per_atom": {"50 K": 72, "100 K": 71, "200 K": 63, "298 K": 48, "600 K": -33, "1000 K": -195}, "vibrational_entropy_J_per_K_mol_atoms": {"50 K": 0.9, "100 K": 4.1, "200 K": 11.4, "298 K": 17.9, "600 K": 32.5, "1000 K": 44.6}, "isochoric_heat_capacity_J_per_K_mol_atoms": {"50 K": 2.4, "100 K": 7.2, "200 K": 14.2, "298 K": 18.3, "600 K": 22.8, "1000 K": 24.1}, "isochoric_specific_heat_at_298_K_J_per_g_K": 0.328, "mean_on_site_force_constant_N_per_m": {"Fe": 120, "Pt": 754, "O": 267}, "rms_displacement_along_one_axis_at_298_K_Å": {"Fe": 0.081, "Pt": 0.045, "O": 0.07}, "rms_displacement_along_one_axis_at_0_K_Å": {"Fe": 0.044, "Pt": 0.023, "O": 0.051}}, "structure": {"origin_choice": 2, "cell": {"a": 9.713}, "sites": [["Fe", "16c", 0, 0, 0], ["Pt", "16d", 0.5, 0.5, 0.5], ["O", "8a", 0.125, 0.125, 0.125], ["O", "48f", 0.3978, 0.125, 0.125]], "relaxed_in": "r²SCAN+U (U = 2.5 eV on Fe)", "starting_structure": "a calculated one from the Alexandria database"}, "ground_state": {"method": "r²SCAN+U", "program": "dft", "energy_above_hull_meV_per_atom": 54, "magnetic_order": "antiferromagnetic"}, "notes_on_the_results": {"notes": ["The optical frequencies at Γ are without the shift of the longitudinal modes, which takes none above the highest.", "The zone's boundary is listed only where a wave doubles the cell. The softest mode there has 45% of its kinetic energy on Pt, 31% on O and 24% on Fe. O moves furthest.", "The forces are those of its calculated antiferromagnetic order at 0 K."]}, "run_times": {"this_property": ["r²SCAN+U single point, 50 runs (spin-polarised): from 11 s (22 atoms, 128 k-points) to 2.0 min (44 atoms, 64 k-points) on 16 vCPUs, summing to 52 min.", "PBEsol+U single point (22 atoms, 75 k-points, spin-polarised): 19 s on 4 vCPUs (AMD EPYC).", "PBEsol+U single point (22 atoms, 200 k-points, spin-polarised): 12 s on 16 vCPUs (AMD EPYC).", "PBEsol+U relaxation (22 atoms, 75 k-points, spin-polarised, 5 steps): 14 s on 16 vCPUs (AMD EPYC).", "PBEsol+U single point with band energies, 2 runs (22 atoms, 200 k-points, spin-polarised): 9 s (bands at 4 k-points) and 18 s (bands at 51 k-points) on 16 vCPUs (AMD EPYC).", "PBEsol+U DFPT permittivity and Born charges with their ground state (22 atoms, 5×5×5 k-mesh, further k-points of its own for the field's response, spin-polarised): 76 s on 16 vCPUs (AMD EPYC).", "phonopy, phonon spectrum and thermal properties from given force constants (22 atoms): 10 s on 4 vCPUs (AMD EPYC).", "phonopy, phonon density of states from given force constants (22 atoms): 6 s on 4 vCPUs (AMD EPYC).", "phonopy, phonon dispersion from given force constants (22 atoms): 2 s on 4 vCPUs (AMD EPYC).", "Together these used 14 vCPU-hours."]}}